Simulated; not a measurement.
{"formula": "SiTe2", "space_group": "I-42d", "property": "surface energy and band edges", "of": {"face": "(0 0 1)", "terminations": ["2 Te, with Si at 1.24 Å beneath it as cut", "Si, with 2 Te at 1.24 Å beneath it as cut"]}, "method": {"name": "r²SCAN+rVV10 on a slab, with HSE06 for the band edges that are marked so", "program": "dft", "known_error": "In our tests on ten faces, ionisation energies were on average 0.4 eV off in HSE06 and 0.8 in r²SCAN, and up to 1.1 and 1.7 too low (MgO), and seven faces' affinities 0.3 and 0.4 eV off on average, and up to 0.9 and 1.2; the surface energy is untested."}, "notes": ["The band edges are the crystal's own, and leave out the face's states in the gap, which either side may hold.", "The cut breaks 5.0 Si–Te (2.52 Å) bonds per nm², for the two new faces together.", "The slab's two sides differ, so its energy and stress are their means, and any pair of numbers is in the order of the terminations.", "The slab is bare and stoichiometric. A learned potential (PET-OMat) chose its cut and starting positions, from which r²SCAN+rVV10 relaxed it, with its middle held. A reconstruction may have been missed.", "The remaining notes are on the crystal's structure and ground state.", "Without spin–orbit coupling, a narrow gap in r²SCAN+rVV10 of a compound of Sb, Te, Hg or Tl can be too wide as well as too narrow.", "With spin–orbit coupling a gap in r²SCAN+rVV10 is usually too narrow, so it needn't be nearer the real one than the gap without."], "caution": "Some of these results are doubtful; see the notes after them.", "structure": {"cell": {"a": 6.337, "c": 9.912}, "sites": [["Si", "4a", 0, 0, 0], ["Te", "8d", 0.2403, 0.25, 0.125]], "relaxed_in": "r²SCAN+rVV10", "starting_structure": "a calculated one from the Open Quantum Materials Database", "slab": {"atoms": 30, "thickness_A": 24.8, "surface_cell": {"a": 6.34, "b": 6.34, "gamma": 90.0}}}, "values": {"mean_surface_energy_J_per_m2": 0.63, "ionisation_energy_eV": [5.43, 5.68], "electron_affinity_eV": [4.26, 4.51], "ionisation_energy_hse06_eV": [5.62, 5.89], "electron_affinity_hse06_eV": [4.07, 4.33], "filled_surface_states_above_valence_top_eV": 0.17, "empty_surface_states_below_conduction_bottom_eV": 0.53, "mean_tensile_surface_stress_averaged_over_directions_N_per_m": 0.7, "outer_atoms_move_out_from_slab_middle_A": [{"Te": 0.28}, {"Si": -1.03}]}, "ground_state": {"method": "r²SCAN+rVV10", "program": "dft", "energy_above_hull_meV_per_atom": 3, "magnetic_order": "none"}, "notes_on_the_results": {"notes": ["Relaxing moves Si atoms by up to 1.9 Å, so the values are of a face that has rearranged, and may no longer end as it was cut.", "The values leave out spin–orbit coupling, which takes the crystal's gap from 1.17 to 1.00 eV, and can move both band edges.", "Another cut of this face gives 0.67 J/m²."]}, "run_times": {"this_property": ["The learned potential PET-OMat, first guess at the structure, which DFT may not use (6 atoms): 7 s on 4 vCPUs (AMD EPYC).", "The learned potential PET-OMat, screening and relaxations of candidate slabs, 3 runs (at most 128 atoms): from 38 s (1 face) to 6.5 min (14 faces) on 16 vCPUs (AMD EPYC), summing to 8.0 min.", "r²SCAN+rVV10 relaxation in a fixed cell, 8 runs (cell with vacuum): from 22 s (30 atoms, 9 k-points, 6 steps) to 88 s (48 atoms, 8 k-points, 7 steps) on 16 vCPUs, summing to 6.2 min.", "r²SCAN+rVV10 single point, 12 runs: from 11 s (12 atoms, 105 k-points) to 86 s (30 atoms, 81 k-points, cell with vacuum) on 16 vCPUs, summing to 5.7 min.", "r²SCAN+rVV10 single point, 7 runs: from 9 s (6 atoms, 54 k-points) to 30 s (18 atoms, 9 k-points, cell with vacuum) on 4 vCPUs (Intel Xeon), summing to 2.3 min.", "r²SCAN+rVV10 single point with band energies, 4 runs (cell with vacuum): from 41 s (30 atoms, 9 k-points, bands at 20 k-points) to 88 s (48 atoms, 15 k-points, bands at 14 k-points) on 16 vCPUs (Intel Xeon), summing to 4.5 min.", "r²SCAN+rVV10 single point with band energies (6 atoms, 75 k-points, bands at 1 k-point): 8 s on 4 vCPUs (Intel Xeon).", "HSE06 single point with band energies (6 atoms, 75 k-points, bands at 4 k-points): 25 s on 16 vCPUs (AMD EPYC).", "HSE06 single point, 4 runs (cell with vacuum): from 17 s (18 atoms, 4 k-points) to 4.5 min (36 atoms, 6 k-points) on 16 vCPUs, summing to 6.4 min.", "Together these used 8.5 vCPU-hours.", "These runs were for 4 cuts of its faces together."]}}